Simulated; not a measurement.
{"formula": "Rb2CeScSe4", "space_group": "P2/m", "property": "refractive index and optical absorption", "method": {"name": "r²SCAN+rVV10 by independent particles, moved to HSE06's gap, without excitons, local fields, phonons or spin–orbit coupling", "program": "dft", "known_error": "We have no test on magnets, and in our tests on 54 other crystals with direct gaps over 1.2 eV, it missed the refractive index measured below the gap by 3% on average."}, "notes": ["Spin–orbit coupling, which is left out, splits a partly filled f shell, and may change the gap and this spectrum markedly.", "The onsets share the error of HSE06's gap. We have no test on such magnets, and in our tests on 44 magnetic insulators of 3d metals HSE06 missed the measured gap by 0.7 eV on average.", "Coordinates of k are in the reciprocal axes of the conventional cell.", "The remaining notes are on the crystal's structure and ground state.", "r²SCAN leaves the 4f electron of trivalent Ce at the Fermi level, which can make an insulator a metal. A partly filled 4f shell has several states in r²SCAN, and a calculation can end in one that is up to 0.1 eV per atom above the lowest.", "Beside the open 4f shell of trivalent Ce, Eu or Yb, the gap in r²SCAN+rVV10 usually opens at the 4f levels, and was 4 to 8 times too narrow in our tests on five oxides.", "r²SCAN+rVV10 can choose the wrong magnetic order, or give one to a crystal that really has none."], "caution": "Some of these results are doubtful; see the notes after them.", "values": {"refractive_index_at_long_wavelengths": 2.14, "electronic_permittivity": 4.58, "refractive_index_at_589_nm": 2.22, "refractive_index_at_589_nm_by_polarisation": {"perpendicular to the ab plane": 2.13, "along b": 2.27, "along a": 2.28}, "birefringence_at_long_wavelengths": 0.116, "birefringence_at_589_nm": 0.146, "abbe_number": null, "onset_of_direct_absorption_at_1_per_μm_eV": 2.7, "onset_above_band_gap_eV": 0.19, "onset_of_direct_absorption_at_10_per_μm_eV": 4.71, "direct_absorption_at_589_nm_per_μm": 0, "efficiency_of_an_ideal_solar_cell_0.5_μm_thick_by_direct_absorption_percent": 6.9}, "structure": {"cell": {"a": 7.282, "b": 4.197, "c": 8.233, "beta": 107}, "sites": [["Rb", "1a", 0, 0, 0], ["Rb", "1e", 0.5, 0.5, 0], ["Ce", "1f", 0, 0.5, 0.5], ["Sc", "1g", 0.5, 0, 0.5], ["Se", "2m", 0.2534, 0, 0.6987], ["Se", "2n", 0.2875, 0.5, 0.3092]], "relaxed_in": "r²SCAN+rVV10", "starting_structure": "a calculated one from the Alexandria database"}, "ground_state": {"method": "r²SCAN+rVV10", "program": "dft", "energy_above_hull_meV_per_atom": 29, "magnetic_order": "ferromagnetic", "kind_of_order_is_decided_in_this_method": false}, "notes_on_the_results": {"notes": ["Every transition is moved up by 2.02 eV, which makes the least direct gap 2.55 eV, as in HSE06. The band gap in HSE06 is 2.51 eV, and without a phonon or the flip of a spin nothing is absorbed between the two. The spectrum's run in the DFT code moved the transitions up by 1.70 eV, and our own script moved them from there to HSE06's direct gap, keeping their dipoles and finding the change in ε₁ by the Kramers–Kronig relation.", "The transition across r²SCAN+rVV10's least direct gap, at the zone-boundary point k = (0.5, 0.5, −0.5), is weak: its Kane energy 2|p|²/m is 0.02 eV, as a mean over polarisations. The first transition at that point whose mean Kane energy is 1 eV or more lies 1.88 eV higher.", "Some polarisation reaches 1 per μm at 2.59 eV, and each has done so by 4.20 eV. But they don't all reach it at once until 4.56 eV.", "Up to 10 eV, the mean ε₂, smoothed by 0.1 eV, has peaks of 0.30 at 2.9 eV, 7.2 at 5.1 eV, 5.7 at 6.1 eV and 6.4 at 8.7 eV.", "The mean index rises by 0.0894 from 656 to 486 nm, for an Abbe number of 13.7, which doesn't count, since the crystal absorbs at or near those wavelengths.", "The mean indices, the absorption, its onsets and the efficiency are from n and k averaged over the three principal polarisations, whose permittivities are the eigenvalues of the complex tensor. The electronic permittivity is the mean of those eigenvalues in the static limit, and so needn't be the mean index squared.", "Sunlight (AM1.5G) offers 6.1 mA/cm² above the band gap of 2.51 eV, of which a film 500 nm thick on a mirror, with no reflection at its front, absorbs 3.4. With only the radiative loss of a perfect absorber with that gap, a film's efficiency would be 6.9%. That is as uncertain as the absorption near the edge.", "The shift exceeds the gap that it corrects, so the strength of the absorption near the edge is uncertain. Where that absorption is strong, the index is uncertain too, even at long wavelengths. In a magnet one shift for all transitions is crude, and those within an ion's own shell, which colour many such crystals, are missing. r²SCAN+rVV10 misplaces the f levels of Ce, so the transitions from or to them are unreliable.", "The remaining notes are on the crystal's structure and ground state.", "The magnetic order is undecided, since the lowest states are too close to rank with confidence.", "The gap depends on the order: in r²SCAN+rVV10 and on the same k-points, another state, with opposed spins and no net moment, has a gap that is 0.06 eV wider."]}, "run_times": {"this_property": ["HSE06 single point with band energies, 2 runs (8 atoms, 45 k-points, bands at 8 k-points, spin-polarised): 4.4 to 6.1 min each on 16 vCPUs (Intel Xeon).", "PBEsol+U single point (8 atoms, 12 k-points, spin-polarised): 82 s on 4 vCPUs (Intel Xeon).", "PBEsol+U single point (8 atoms, 12 k-points, spin-polarised): 4 s on 16 vCPUs (Intel Xeon).", "PBEsol+U search for the lowest filling of the orbitals (8 atoms, 12 k-points, spin-polarised, light settings): 81 s on 4 vCPUs (Intel Xeon).", "r²SCAN+rVV10 single point with independent-particle optics, 2 runs (8 atoms, 168 k-points, spin-polarised): 69 s (1 k-point for the optics, 31 empty bands) and 7.6 min (60 empty bands, k·p interpolation between the k-points) on 16 vCPUs (Intel Xeon).", "Together these used 5.3 vCPU-hours.", "Of these, the runs added for an absorption spectrum (methods run: r²SCAN+rVV10) used 2.3 vCPU-hours.", "A calculation may also rest on runs that weren't added for it."]}}